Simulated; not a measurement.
{"formula": "La2NIBr2", "space_group": "C2/m", "property": "refractive index and optical absorption", "method": {"name": "r²SCAN+rVV10 by independent particles, moved to HSE06's gap, without excitons, local fields, phonons or spin–orbit coupling", "program": "dft", "known_error": "In our tests on 54 crystals with direct gaps over 1.2 eV, it missed the refractive index measured below the gap by 3% on average, while Abbe numbers were about a quarter too high, and absorption near the edge was often only half the measured."}, "notes": ["If p, d or f levels of I form a band edge, spin–orbit coupling mixes them, which can brighten a weak or forbidden transition, though not one that parity forbids, and can shrink the spread between polarisations. r²SCAN+rVV10 misplaces the f levels of La, so the transitions from or to them are unreliable.", "The onsets share the error of HSE06's gap. In our tests on 150 semiconductors to which it gave 1 to 4 eV, HSE06 missed the measured gap by 0.3 eV on average, and was up to about 1 eV too narrow in ionic ones.", "Coordinates of k are in the reciprocal axes of the conventional cell.", "The remaining notes are on the crystal's structure and ground state.", "The gap of a halide in r²SCAN+rVV10 is typically 25 to 35% too narrow, by our tests."], "caution": "Some of these results are doubtful; see the notes after them.", "structure": {"cell": {"a": 16.91, "b": 4.162, "c": 11.545, "beta": 118}, "sites": [["La", "4i", 0.0881, 0, 0.4542], ["La", "4i", 0.3694, 0, 0.2209], ["N", "4i", 0.0705, 0, 0.6472], ["I", "4i", 0.1486, 0, 0.0176], ["Br", "4i", 0.2698, 0, 0.3841], ["Br", "4i", 0.4432, 0, 0.7537]], "relaxed_in": "r²SCAN+rVV10", "starting_structure": "a calculated one from the Open Quantum Materials Database"}, "values": {"refractive_index_at_long_wavelengths": 2.17, "electronic_permittivity": 4.71, "refractive_index_at_589_nm": 2.27, "refractive_index_at_589_nm_by_polarisation": {"at 12° from a": 2.23, "along b": 2.27, "at 40° from c": 2.3}, "birefringence_at_long_wavelengths": 0.056, "birefringence_at_589_nm": 0.072, "abbe_number": 15, "onset_of_direct_absorption_at_1_per_μm_eV": 2.96, "onset_above_band_gap_eV": 0.26, "onset_of_direct_absorption_at_10_per_μm_eV": 4.1, "direct_absorption_at_589_nm_per_μm": 0, "efficiency_of_an_ideal_solar_cell_0.5_μm_thick_by_direct_absorption_percent": 4.6}, "ground_state": {"method": "r²SCAN+rVV10", "program": "dft", "energy_above_hull_meV_per_atom": 49, "magnetic_order": "none"}, "notes_on_the_results": {"notes": ["Every transition is moved up by 0.58 eV, which makes the least direct gap 2.88 eV, as in HSE06. The band gap in HSE06 is 2.70 eV, and without phonons nothing is absorbed between the two.", "The transition across r²SCAN+rVV10's least direct gap, at the zone-boundary point k = (1, 0, 0), is forbidden or nearly so: its Kane energy 2|p|²/m is under 0.01 eV. The first transition at that point whose mean Kane energy is 1 eV or more lies 1.90 eV higher.", "Some polarisation reaches 1 per μm at 2.94 eV, and at 3.07 eV all of them do, a spread of 0.13 eV. The first polarisation lies along b and the last at 55° from a, 90° apart.", "Up to 10 eV, the mean ε₂, smoothed by 0.1 eV, has peaks of 5.2 at 6.3 eV and 6.5 at 8.7 eV.", "Sunlight (AM1.5G) offers 4.0 mA/cm² above the band gap of 2.70 eV, of which a film 500 nm thick on a mirror, with no reflection at its front, absorbs 2.1 by direct transitions. With only the radiative loss of a perfect absorber with that gap, a film's efficiency would be 4.6%.", "Spin–orbit coupling, which is left out, narrows the least direct gap by 0.16 eV, and may move the onsets by as much. The Abbe number would be lower, with the edge so near to blue light.", "The remaining notes are on the crystal's structure and ground state.", "The crystal's strongest bonds, judged by their lengths, formed layers before its relaxation, and now form a three-dimensional network."]}, "run_times": {"this_property": ["HSE06 single point with band energies (12 atoms, 36 k-points, bands at 3 k-points): 20 s on 16 vCPUs (Intel Xeon).", "r²SCAN+rVV10 single point with independent-particle optics (12 atoms, 54 k-points, 170 bands, k·p interpolation between the k-points): 2.2 min on 4 vCPUs (Intel Xeon).", "r²SCAN+rVV10 single point with independent-particle optics (12 atoms, 54 k-points, 1 k-point for the optics, 71 empty bands): 59 s on 4 vCPUs (Intel Xeon).", "Together these used 18 vCPU-minutes."]}}